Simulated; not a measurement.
{"formula": "Tl3PuS3", "space_group": "P2_1/m", "property": "effective masses", "method": {"name": "r²SCAN+rVV10 without spin–orbit coupling or phonons, as the bare bands' conductivity masses, averaged over each edge's carriers at 300 K", "program": "The DFT code and BoltzTraP2 26.3.1", "known_error": "We have no test on magnets or on f bands, whose masses depend strongly on the functional."}, "notes": ["A carrier's mass is the harmonic mean over directions.", "The distance to the next band is the least at one k-point, among the states within 0.1 eV of the edge.", "A density-of-states mass is that of one band with both spins which would hold as many carriers.", "The moments are held in their order, which a real crystal may have lost at 300 K. Another order, even of nearly the same energy, can halve or double a heavy mass.", "Values are capped at 50 mₑ. A heavier mass is only rough, and the interpolation's noise can make it far too light.", "In reality an actinide's 5f bands are much changed by spin–orbit coupling and by correlation, which are left out, so the figures for any edge that is made of them are only a rough guide.", "Coordinates of k are in the reciprocal axes of the conventional cell.", "The remaining notes are on the crystal's structure and ground state.", "A partly filled 5f shell has several states in r²SCAN, and a calculation can end in one that is up to 0.1 eV per atom above the lowest, with another gap and another ranking of the magnetic orders.", "r²SCAN puts the filled 5f levels of plutonium too high and the empty ones too low, so the real gap may be much wider than r²SCAN's.", "The ground state's two gaps alone don't show whether spin–orbit coupling has inverted the bands.", "With spin–orbit coupling a gap in r²SCAN+rVV10 is usually too narrow, unless the bands are inverted, so it needn't be nearer the real one than the gap without.", "r²SCAN+rVV10 can choose the wrong magnetic order, or give one to a crystal that really has none."], "caution": "Some of these results are doubtful; see the notes after them.", "values": {"electron_mass_mₑ": 0.35, "electron_masses_by_direction_mₑ": {"along b": 0.26, "at 13° from the normal to the ab plane": 0.3, "at 13° from a": 0.65}, "electron_density_of_states_mass_mₑ": 0.4, "effective_density_of_conduction_states_at_300_K_per_cm3": 6.4e+18, "conduction_bottom_at": "near k = (0, 0.46, 0)", "distance_to_the_next_conduction_band_of_its_spin_eV": 0.0, "distance_to_the_conduction_bottom_of_the_other_spin_eV": 0.05, "hole_mass_mₑ": 1.1, "hole_masses_by_direction_mₑ": {"along b": 0.38, "at 2° from a": 14, "at 2° from the normal to the ab plane": "over 50"}, "hole_density_of_states_mass_mₑ": 1.7, "effective_density_of_valence_states_at_300_K_per_cm3": 5.8e+19, "valence_top_at": "zone-boundary point k = (0.5, 0, 0)", "distance_to_the_next_valence_band_of_its_spin_eV": 0.22, "distance_to_the_valence_top_of_the_other_spin_eV": 1.23}, "structure": {"cell": {"a": 8.497, "b": 4.136, "c": 11.75, "beta": 97.42}, "sites": [["Tl", "2e", 0.105, 0.25, 0.3521], ["Tl", "2e", 0.1811, 0.25, 0.8555], ["Tl", "2e", 0.6683, 0.25, 0.884], ["Pu", "2e", 0.6117, 0.25, 0.3825], ["S", "2e", 0.1676, 0.25, 0.6037], ["S", "2e", 0.6117, 0.25, 0.6198], ["S", "2e", 0.577, 0.25, 0.1459]], "relaxed_in": "r²SCAN+rVV10", "starting_structure": "a calculated one from the Alexandria database"}, "ground_state": {"method": "r²SCAN+rVV10", "program": "dft", "energy_above_hull_meV_per_atom": 0, "magnetic_order": "ferromagnetic", "kind_of_order_is_decided_in_this_method": false}, "notes_on_the_results": {"notes": ["Spin–orbit coupling, which is left out, takes much of r²SCAN+rVV10's gap, so the real masses may be far from these, and even several times lighter.", "Holes, whose edge lies at the zone-boundary point k = (0.5, 0, 0): 0.38 mₑ along b, 14.4 at 2° from a and 68 at 2° from the normal to the ab plane, with a harmonic mean of 1.11. Their density-of-states mass, that of one band with both spins which would hold as many carriers as all their valleys do, is 1.74 mₑ. At the edge's own wavevector, the next band of its spin lies 0.33 eV lower. Among the states within 0.1 eV of the edge, that vertical distance falls to about 0.22 eV. The other spin's edge lies about 1.23 eV lower.", "The gap of these bands, 0.28 eV, is well under HSE06's, 1.12, so a light band's mass is probably too light.", "The remaining notes are on the crystal's structure and ground state.", "The ground state's moments on plutonium are the spins alone, without the orbital moments that spin–orbit coupling brings. The real moments on plutonium, and their order, may be quite different, or they may vanish.", "The magnetic order is undecided, since the lowest states are too close to rank with confidence.", "The gap depends on the order: in r²SCAN+rVV10 and on the same k-points, another state, with opposed spins and no net moment, has a gap that is 0.23 eV wider."]}, "run_times": {"this_property": ["r²SCAN+rVV10 single point with band energies, 6 runs (14 atoms, 120 k-points, spin-polarised): from 2.6 min (bands at 42 k-points) to 5.1 min (bands at 251 k-points) on 16 vCPUs (Intel Xeon), summing to 22 min.", "BoltzTraP2, band interpolation and Boltzmann transport (14 atoms, 12 bands, 755 irreducible k-points): 22 s on 4 vCPUs (AMD EPYC).", "Together these used 5.9 vCPU-hours."]}}